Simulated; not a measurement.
{"formula": "LuV0.25Co0.75O3", "space_group": "Pnma", "property": "random alloy", "of": {"alloy": "LuV1-xCoxO3", "x": 0.75}, "method": {"name": "r²SCAN+U (U = 2.3 eV on Co and 1 eV on V) on a special quasirandom cell of 80 atoms, at 0 K and without the entropy of mixing; the gap is HSE06's without spin–orbit coupling, from that cell's highest filled level to its lowest empty one", "program": "The DFT code, and icet 4.0 for the arrangement", "known_error": "In our tests on seven magnetic oxides of Ti or V, HSE06's gap was 0.9 to 2.2 eV wider than the measured one."}, "notes": ["The gap is that of one small arrangement, whose outermost levels may lie on a few atoms, so it can differ in a larger cell.", "In our tests two codes' mixing energies differed by up to 1.3 meV per atom, which here would be 0.03 eV in the interaction parameter.", "HSE06 can hold up the moments of an open d shell, and open a false gap in a compound that is really a metal, or make a real gap far too wide.", "r²SCAN+U can choose the wrong magnetic order for an end member, or give one to a crystal that really has none.", "The cell holds only 4 V atoms, so it is a rough stand-in for a random alloy.", "The distances are means over each shared site's 6 nearest atoms.", "The formation energy is relative to hcp Lu (ferromagnetic in r²SCAN, unlike the real metal; the moments lower that metal by about 25 meV per Lu atom), Co's fitted energy, V's fitted energy and O₂'s fitted energy."], "structure": {"cell": {"a": 5.488, "b": 7.336, "c": 5.101}, "sites": [["Lu", "4c", 0.076, 0.25, 0.4781], [{"V": 0.25, "Co": 0.75}, "4a", 0, 0, 0], ["O", "4c", 0.4617, 0.25, 0.6131], ["O", "8d", 0.1933, 0.556, 0.69]], "relaxed_in": "r²SCAN+U", "starting_structure": "one between the relaxed LuVO3 and LuCoO3, both begun in the structure of LuVO3, which is a calculated one from the Materials Project"}, "values": {"band_gap_eV": 1.57, "mixing_energy_meV_per_atom": -7.3, "interaction_parameter_eV_per_shared_site": -0.194, "formation_energy_eV_per_atom": -2.747, "net_spin_moment_μB_per_atom": 0.1, "mean_sizes_of_spin_moments_in_atomic_spheres_μB": {"Co": 0.17, "V": 1.25}, "density_g_per_cm3": 9.05, "volume_Å3_per_atom": 10.27, "volume_above_vegards_law_percent": 0.7, "mean_nearest_neighbour_distances_Å": {"V–O": 1.97, "Co–O": 1.95}}, "ground_state": {"method": "r²SCAN+U", "program": "dft", "energy_above_hull_meV_per_atom": 101}, "notes_on_the_results": {"notes": ["Among measured and predicted phases the hull is of Lu2O3 (Ia-3), LuVO4 (I4_1/amd), Co3O4 (Fd-3m) and CoO (P6_3mc), and lies 108 meV per atom below the end members in this structure, from which the mixing energy is taken.", "The cell's spins were started in the ferromagnetic order that was found for LuVO3, with its ions' orbitals filled as in the end members. No other start was tried, so a lower state may exist, and a real alloy's spins may be disordered. The mixing energy is taken from each end member's own lowest state, which for LuCoO3 has no moments.", "The structure is the supercell's average, in LuVO3's symmetry, and the atoms lie up to 0.15 Å from its sites. A learned potential took the relaxation's first steps, and DFT finished it.", "The CoO on the hull lies 4 meV per atom below its usual form, which is in space group Fm-3m (COD 1533087)."]}, "run_times": {"this_property": ["r²SCAN+U single point, 14 runs (20 atoms): from 8 s (24 k-points, spin-polarised, light settings) to 52 s (180 k-points, spin-polarised) on 4 vCPUs, summing to 6.1 min.", "r²SCAN+U single point, 17 runs (spin-polarised): from 15 s (20 atoms, 54 k-points, light settings) to 63 s (40 atoms, 96 k-points) on 16 vCPUs (AMD EPYC), summing to 8.3 min.", "r²SCAN+U search for the lowest filling of the orbitals, 4 runs (20 atoms, 18 k-points, spin-polarised, light settings): 2.2 to 28 min each on 4 vCPUs (Intel Xeon), summing to 60 min.", "r²SCAN+U relaxation (20 atoms, 90 k-points, spin-polarised, 9 steps): 2.0 min on 4 vCPUs (AMD EPYC 9R45).", "r²SCAN+U relaxation, 2 runs (spin-polarised, 4 steps): 45 s (20 atoms, 192 k-points) and 65 s (40 atoms, 3×3×3 k-mesh) on 16 vCPUs (AMD EPYC).", "r²SCAN+U single point with band energies, 3 runs (20 atoms, 192 k-points, spin-polarised): from 30 s (bands at 7 k-points) to 2.5 min (bands at 74 k-points) on 4 vCPUs, summing to 4.3 min.", "The learned potential PET-OMat, first guess at the structure, which DFT may not use (20 atoms): 9 s on 4 vCPUs (AMD EPYC).", "r²SCAN+U single point, 10 runs (20 atoms): from 19 s (54 k-points, light settings) to 2.1 min (54 k-points, spin-polarised) on 4 vCPUs (Intel Xeon), summing to 11 min.", "r²SCAN+U single point, 10 runs (spin-polarised): from 10 s (20 atoms, 120 k-points, light settings) to 64 min (80 atoms, 48 k-points) on 16 vCPUs, summing to 71 min.", "r²SCAN+U relaxation, 6 runs: from 35 s (20 atoms, 200 k-points, 5 steps) to 58 min (80 atoms, 3×3×3 k-mesh, spin-polarised, 4 steps) on 16 vCPUs, summing to 66 min.", "r²SCAN+U single point with band energies, 5 runs: from 13 s (20 atoms, 200 k-points, bands at 53 k-points) to 72 min (80 atoms, 48 k-points, bands at 61 k-points, spin-polarised) on 16 vCPUs, summing to 2.6 h.", "r²SCAN+U single point with band energies (20 atoms, 200 k-points, bands at 7 k-points): 62 s on 4 vCPUs (Intel Xeon).", "The learned potential PET-OMat, relaxations of the shaken end members, with the choice of their supercell (80 atoms): 39 s on 4 vCPUs (AMD EPYC).", "icet and the learned potential PET-OMat, search for a special quasirandom structure, and its relaxation to start DFT from (80 atoms): 42 s on 4 vCPUs (AMD EPYC).", "r²SCAN+U relaxation, unconverged, 2 runs (80 atoms, 3×3×3 k-mesh, spin-polarised): 46 min (6 steps) and 1.7 h (7 steps) on 16 vCPUs (Intel Xeon).", "HSE06 single point with band energies (80 atoms, 8 k-points, bands at 1 k-point, spin-polarised): 17 min on 32 vCPUs (Intel Xeon).", "Together these used 135 vCPU-hours.", "Its runs, timed or not, include those on its pure end members."]}}